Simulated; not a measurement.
{"formula": "NdBi2O4Br", "space_group": "P4/mmm", "property": "point defect", "of": {"defect": "Pb on Bi's site"}, "method": {"name": "DD-RSH-CAM supercell at one k-point, with the atoms held where r²SCAN left them after a search in PBEsol, and corrected for its size", "program": "VASP 6.6.1, with our DFT code for the band gap and the permittivities, and pydefect 0.10.1 for the correction", "known_error": "Four deep acceptors' levels were 0.4 to 1.2 eV deeper than measured."}, "notes": ["Charges from +1 to −1 were calculated, in a supercell of 64 atoms whose images lie 11.2 Å apart. There, at one mean-value k-point, away from Γ, VASP relaxed seven defect structures with PBEsol, and then, with r²SCAN, the best at each charge that the defect held. A relaxation stops, often at its first step in the second functional, once it is predicted to gain under 4 meV more in the first or 8 meV in the second, and that gain is counted. One that runs out of steps may have up to 50 meV left. The size correction (after Kumagai and Oba) uses a static permittivity of 15 to 35 by axis.", "VASP then ran DD-RSH-CAM on four of the defect's structures and on the perfect cell, with the atoms held. Those are the states that were stable in r²SCAN or might become so, and the hybrid hasn't tested any other charge. The valence-band top is the perfect cell's highest level, moved by r²SCAN's step from its k-point to the true top, and the gap of 2.7 eV is DD-RSH-CAM's by our DFT code. These values leave out spin–orbit coupling, which narrows the ground state's gap by 0.17 eV. The 4f electrons of Nd are held in the core, so any band edge, level or trapping that they would bring is left out. DD-RSH-CAM's share of exact exchange falls from 100% at short range to 18% at long range, which is the inverse of the crystal's electronic permittivity, and is half way between at 0.4 Å.", "Spin–orbit coupling is left out, and could move a level in the 6p shell of Pb by half an eV or more, though hardly one in its 6s shell.", "Only the nearest neighbours are listed, so longer bonds may be left out.", "The remaining notes are on the crystal's structure and ground state.", "Nd is calculated as trivalent, with its 4f electrons held in the core, so their moment and levels are left out. Its PAW file is pslibrary's, regenerated with an added f projector that was set by agreement with VASP.", "The gap in r²SCAN is typically 20 to 30% too narrow, by our tests.", "With spin–orbit coupling a gap in r²SCAN is usually too narrow, so it needn't be nearer the real one than the gap without.", "The ground state's values with spin–orbit coupling are our DFT code's without it, plus the changes that VASP finds in r²SCAN, since our DFT code can't add it with our PAW files that hold 4f electrons in the core."], "caution": "Some of these results are doubtful; see the notes after them.", "values": {"host_band_gap_eV": 2.67, "stable_charges": [1, 0, -1], "transition_levels": [{"charges": "+1/0", "above_valence_band_eV": 0.61, "below_conduction_band_eV": 2.07}, {"charges": "0/-1", "above_valence_band_eV": 0.79, "below_conduction_band_eV": 1.89}]}, "structure": {"cell": {"a": 3.945, "c": 9.344}, "sites": [["Nd", "1a", 0, 0, 0], ["Bi", "2h", 0.5, 0.5, 0.272], ["O", "4i", 0, 0.5, 0.1571], ["Br", "1b", 0, 0, 0.5]], "relaxed_in": "r²SCAN", "starting_structure": "a measured one from the Crystallography Open Database"}, "ground_state": {"method": "r²SCAN", "program": "our DFT code", "energy_above_hull_meV_per_atom": 0, "magnetic_order_without_4f_moments": "none"}, "notes_on_the_results": {"notes": ["As the Fermi level rises through the gap, the defect's charge goes from +1 to 0, then −1. (+1/0) lies 0.61 eV above the valence-band top and 2.07 eV below the conduction-band bottom. (0/−1) lies 0.79 eV above the valence-band top and 1.89 eV below the conduction-band bottom.", "Counting from the valence-band top, the study from r²SCAN's energies, in HSE06's gap of 2.1 eV, has (+1/0) unsettled at 0.37 eV; (0/−1) at 0.67 eV. That puts (0/−1) 1.47 eV below HSE06's conduction-band bottom. That study's energy at a charge of 0 isn't plain r²SCAN's, whose self-interaction tends to spread a carrier. The trapped hole's energy is taken from its orbital, as calculated in the same structure without that carrier.", "At a charge of −1, it has 4 O at 2.39 Å, where Bi had 4 O at 2.25 Å. At a charge of 0, with one unpaired electron and 75% of the atoms' spin on one Pb and four O, it has 4 O at 2.28 Å, where Bi had 4 O at 2.25 Å. At a charge of +1, it has 4 O at 2.22 Å, where Bi had 4 O at 2.25 Å.", "At a charge of +1, DD-RSH-CAM leaves a force of 1.4 eV/Å, net of any in the perfect cell, on an atom, so that state might gain up to some tenths of an eV by relaxing. With self-interaction taken out, the study in r²SCAN traps a hole 0.67 eV from the valence-band top, at a charge of 0. Methods can differ by half an eV or more on such a carrier, even on one structure.", "The charge 0 is stable by only 0.09 eV, which is within this method's error, so it may not be stable at all. In our tests on nine oxides of Zn, Cd or main-group metals, DD-RSH-CAM's gap was always wider than the measured one, by 0.7 eV on average. So this gap may be too wide, and levels may lie nearer one edge or both than is given.", "The remaining notes are on the crystal's structure and ground state.", "The ground state's band edges weren't searched for again with spin–orbit coupling, so its gap with that may be too wide."]}, "run_times": {"this_property": ["Our DFT code, r²SCAN DFPT permittivity and Born charges with their ground state (8 atoms, 100 k-points, 400-point k-mesh for the field's response in a reduced basis, 1,176-point k-mesh for the sum of the electric susceptibility): 2.1 min on 4 vCPUs (AMD EPYC).", "Our DFT code, RPA@r²SCAN dielectric matrix at one q-point with its ground state (8 atoms, 4 k-points, 1,305 empty bands, 150 eV screening cutoff): 17 s on 16 vCPUs (Intel Xeon).", "Our DFT code, DD-RSH-CAM single point (8 atoms, 64 k-points): 28 s on 16 vCPUs (Intel Xeon).", "Our DFT code, DD-RSH-CAM's screened stand-in single point with band energies (8 atoms, 64 k-points, bands at 1 k-point): 30 s on 16 vCPUs (Intel Xeon).", "Our DFT code, r²SCAN single point, 2 runs (8 atoms): 5 s (64 k-points) and 6 s (256 k-points) on 4 vCPUs (Intel Xeon).", "Our DFT code, HSE06 single point with band energies (8 atoms, 64 k-points, bands at 1 k-point): 20 s on 16 vCPUs (Intel Xeon).", "Our DFT code, r²SCAN single point with band energies (8 atoms, 128 k-points, bands at 4 k-points): 5 s on 4 vCPUs (AMD EPYC).", "Our DFT code, r²SCAN DFPT Γ-point phonons, permittivity and Born charges with their ground state (8 atoms, 100 k-points, 400-point k-mesh for the field's response in a reduced basis, 1,176-point k-mesh for the sum of the electric susceptibility): 61 s on 16 vCPUs (AMD EPYC).", "pydefect, finite-size charge corrections, 15 runs: 2 to 5 s each on 4 vCPUs, summing to 38 s.", "Its runs, timed or not, include those on the perfect crystal, and the semilocal search for the defect's structures."]}}